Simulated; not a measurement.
{"formula": "Rb2KInF6", "space_group": "Fm-3m", "property": "Seebeck coefficient against doping and temperature", "of": {"carriers": "electrons"}, "method": {"name": "Boltzmann equation at a constant relaxation time, on HSE06's bands with spin–orbit coupling, as our own script fitted them to its levels and r²SCAN's", "program": "The DFT code and BoltzTraP2 26.3.1", "known_error": "In our only tests with gaps over 1 eV in r²SCAN, on three oxides and TiCoSb, whose gaps reach 2.2 eV, it fell short of all 14 measured coefficients, typically by a third."}, "notes": ["BoltzTraP2 interpolated the bands from 71 k-points that symmetry leaves distinct, and misses further points near the edges by about 2 meV.", "Each mass is that of one parabolic band with as many electrons and the same conductivity or Seebeck coefficient.", "While one sign of carrier conducts, the coefficient depends on how the relaxation time changes with energy, and not on its length. The second set of values has scattering in proportion to the density of states, which in doped crystals missed measurements by more, nearly always falling short, and sometimes had the wrong sign.", "The highest power factor is sought among the dopings of 10¹⁷ to 10²¹ per cm³ that give the coefficient the carriers' own sign, and leave the Fermi level within 0.5 eV of the gap.", "Doping only moves the Fermi level in the static crystal's bands, which is crude at 10²¹ per cm³. Phonon drag and polarons are left out, and whether the crystal can be so doped or so heated isn't calculated.", "The remaining notes are on the crystal's structure and ground state.", "A real form can lie above another if it is made at high pressure or temperature. DFT can also misrank two forms, as r²SCAN puts rutile above anatase, and hcp Co above bcc.", "The gap of a halide in r²SCAN is typically 25 to 35% too narrow, by our tests."], "caution": "Some of these results are doubtful; see the notes after them.", "values": {"net_doping_per_cm3": [1e+18, 1e+19, 1e+20, 1e+21], "seebeck_coefficient_microvolt_per_K": {"300 K": [-415, -223, -73, null], "600 K": [-504, -308, -132, null], "900 K": [-558, -360, -175, null]}, "seebeck_coefficient_with_scattering_by_density_of_states_microvolt_per_K": {"300 K": [-366, -180, -49, null], "600 K": [-457, -262, -95, null], "900 K": [-509, -312, -132, null]}, "conductivity_over_relaxation_time_1e18_per_ohm_m_s": {"300 K": [0.051, 0.51, 5.0, null], "600 K": [0.05, 0.5, 4.9, null], "900 K": [0.049, 0.49, 4.8, null]}, "fermi_level_above_the_conduction_band_bottom_eV": {"300 K": [-0.06, 0.01, 0.14, null], "600 K": [-0.17, -0.05, 0.12, null], "900 K": [-0.31, -0.13, 0.1, null]}, "conductivity_mass_in_electron_masses": {"300 K": [0.55, 0.55, 0.57, null], "600 K": [0.56, 0.56, 0.58, null], "900 K": [0.57, 0.58, 0.59, null]}, "seebeck_mass_in_electron_masses": {"300 K": [0.54, 0.54, 0.55, null], "600 K": [0.54, 0.55, 0.55, null], "900 K": [0.55, 0.55, 0.55, null]}, "highest_power_factor_over_relaxation_time_1e10_W_per_m_K2_s": {"300 K": 3.1, "600 K": 8.5, "900 K": 15}, "doping_at_that_power_factor_per_cm3": {"300 K": 4e+19, "600 K": 1e+20, "900 K": 2e+20}, "seebeck_coefficient_at_that_power_factor_microvolt_per_K": {"300 K": -131, "600 K": -132, "900 K": -135}, "gap_of_these_bands_eV": 7.52}, "structure": {"cell": {"a": 9.121}, "sites": [["Rb", "8c", 0.25, 0.25, 0.25], ["K", "4a", 0, 0, 0], ["In", "4b", 0.5, 0.5, 0.5], ["F", "24e", 0.2729, 0, 0]], "relaxed_in": "r²SCAN", "starting_structure": "a measured one from the Crystallography Open Database"}, "ground_state": {"method": "r²SCAN", "program": "dft", "energy_above_hull_meV_per_atom": 15, "magnetic_order": "none"}, "notes_on_the_results": {"notes": ["The bands are r²SCAN's, corrected by a fit to HSE06's own levels at 59 k-points. Near the edges the fit misses a point that is left out of it by about 9 meV, on average.", "The bands have a gap of 7.52 eV, against a gap of 6.27 eV in r²SCAN with spin–orbit coupling.", "Within 0.3 eV of their bottom, the conduction bands have minima at Γ (one valley). Near the valence band's top the fit misses one of HSE06's own levels by 41 meV.", "A null Seebeck coefficient at one doping is where the Fermi level would lie over 0.5 eV beyond the gap, which wasn't calculated.", "The remaining notes are on the crystal's structure and ground state.", "The crystal lies 15 meV per atom above another structure of this formula, a measured one (COD 1529484) in space group P2_1/c."]}, "run_times": {"this_property": ["r²SCAN+SOC single point with band energies, 2 runs (10 atoms, 4×4×4 k-mesh): 13 s (bands at 16 k-points) and 21 s (bands at 72 k-points) on 16 vCPUs (Intel Xeon).", "r²SCAN+SOC single point with band energies, 4 runs (10 atoms, 4×4×4 k-mesh): from 10 s (bands at 7 k-points) to 15 s (bands at 4 k-points) on 4 vCPUs (Intel Xeon), summing to 48 s.", "Gaussian-process model of a hybrid's correction to the bands, 4 runs: 1 to 2 s each on 4 vCPUs (AMD EPYC), summing to 6 s.", "HSE06+SOC single point with band energies, 3 runs (10 atoms, 3×3×3 k-mesh, light settings): from 77 s (bands at 21 k-points) to 88 s (bands at 17 k-points) on 16 vCPUs (Intel Xeon), summing to 4.2 min.", "BoltzTraP2, band interpolation and Boltzmann transport (10 atoms, 15 bands, 71 irreducible k-points): 7 s on 4 vCPUs (AMD EPYC).", "BoltzTraP2, band interpolation and search for valleys (10 atoms, 15 bands, 71 irreducible k-points): 3 s on 4 vCPUs (AMD EPYC).", "Together these used 80 vCPU-minutes."]}}